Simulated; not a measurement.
{"material": "amorphous Nd₁O₁.₀₉N₀.₂₇ on GaN", "family": "amorphous insulators on GaN and silicon carbide", "design": {"channel": "GaN", "host": "Nd", "guest": null, "share": 0.4, "nitrogen": 0.2}, "what": "one cell of amorphous Nd₁O₁.₀₉N₀.₂₇", "formula": "Nd41N11O45", "method": "Quenched from the melt with the learned potential PET-MAD, which also gave the vibrations, and relaxed with its cell in r²SCAN (our DFT code). The gap with vibrations is from one snapshot, so its difference from the gap at rest is noisy. A gap is at Γ. It passes over one filled level for every 20 anions, and up to as many empty ones that are spread over fewer than ten atoms. The optical permittivity is from r²SCAN in VASP.", "check_against_measurements": {"summary": "Barriers for holes were compared with 18 photoemission values from three groups, mostly of simple oxides on GaN. A change of insulator within one group's values was 0.63 eV off, against 1.03 eV for predicting no change, but among the metal oxides alone it was hardly better than predicting no change. Barriers for electrons failed the same check (1.6 eV off, no better than no change), and oxynitrides, the interface's own dipole and the other properties are unchecked.", "properties": {"barrier for holes": {"bar": "missed, with an error in a change of 0.63 eV, where 0.5 was allowed and predicting no change gives 1.03", "least_change_taken_as_resolved": "0.65 eV"}}, "failed": {"barrier for electrons": "an error in a change of 1.63 eV, against a bar of 0.50 and 1.60 for predicting no change"}}, "known_limit": "Against 12 measured cases on GaN and SiC, ten of this method's conduction edges were within about 0.8 eV, as often high as low. MgO's was about 3 eV too low, and that of an oxide of Al and Ti 1.5 eV too high. So a change in the barrier for electrons between insulators was no better than predicting none. Where our DFT code holds a lanthanide's 4f shell in the core, it uses pslibrary's PAW files with an added f projector. That projector was set by agreement with VASP, so a repeat in VASP isn't wholly independent.", "caveats": ["The learned potential treated Nd as La. DFT has Nd with its 4f shell in the core, so the edges leave out any 4f levels.", "By our own rule, a cell is partly crystallised if its cations' strongest Bragg peak is over half a perfect crystal's. Glassy ones have 0.15 to 0.4 of it, and some lie between.", "The hybrid's gaps of these glasses can miss those of real films by about 2 eV either way. Silica's is 9.9 eV against a measured 8.9 (Afanas'ev and Stesmans, 2000), and MgO's barriers on GaN are 2.3 eV for holes and 0.1 for electrons, against a measured 1.2 and 2.8 (Supardan and colleagues, 2019)."], "quench_ps": 13.8, "partly_crystallised": false, "density_g_cm3": 6.574, "optical_permittivity_zz": 4.831, "gap_ev": {"r2scan": 2.457, "hse06": 3.168, "dielectric_dependent_pbe0": 3.584, "dielectric_dependent_pbe0_with_vibrations": 3.329}, "cations": {"Nd": {"anions_around": 5.878, "median_bond_angstrom": 2.413}}, "largest_force_left_ev_angstrom": 0.178, "structure_from_learned_potential": {"lattice_angstrom": [[12.229, 0.0, 0.0], [0.0, 12.229, 0.0], [0.0, 0.0, 12.229]], "sites_fractional": [["O", 0.2529, 0.5056, 0.9144], ["O", 0.4993, 0.167, 0.0834], ["O", 0.946, 0.1302, 0.0689], ["N", 0.6256, 0.3176, 0.4184], ["Nd", 0.7732, 0.1912, 0.0901], ["Nd", 0.2916, 0.9555, 0.3279], ["O", 0.1753, 0.321, 0.2398], ["Nd", 0.1729, 0.0524, 0.6897], ["Nd", 0.0222, 0.7915, 0.4358], ["O", 0.3099, 0.1335, 0.8129], ["O", 0.8189, 0.1794, 0.5205], ["Nd", 0.9739, 0.2542, 0.6479], ["N", 0.9277, 0.3536, 0.2131], ["O", 0.4272, 0.3519, 0.2141], ["O", 0.9312, 0.4236, 0.4646], ["Nd", 0.403, 0.7351, 0.1891], ["Nd", 0.0829, 0.5386, 0.603], ["O", 0.1539, 0.2106, 0.5876], ["Nd", 0.5616, 0.4694, 0.3039], ["Nd", 0.1023, 0.7181, 0.1424], ["N", 0.4813, 0.9449, 0.9319], ["O", 0.749, 0.7568, 0.4432], ["Nd", 0.0493, 0.8141, 0.7778], ["N", 0.5706, 0.994, 0.4224], ["Nd", 0.5249, 0.5669, 0.6683], ["Nd", 0.2767, 0.8051, 0.6033], ["Nd", 0.5673, 0.8605, 0.778], ["O", 0.8011, 0.2684, 0.7464], ["Nd", 0.0524, 0.4757, 0.3052], ["O", 0.1699, 0.6828, 0.4947], ["O", 0.622, 0.7186, 0.6408], ["Nd", 0.8132, 0.4791, 0.1188], ["Nd", 0.4532, 0.0589, 0.5499], ["Nd", 0.7939, 0.4525, 0.8195], ["Nd", 0.7632, 0.0119, 0.4252], ["Nd", 0.0514, 0.537, 0.9], ["Nd", 0.5569, 0.7934, 0.4671], ["N", 0.7775, 0.8744, 0.7955], ["Nd", 0.7887, 0.5544, 0.4751], ["N", 0.4765, 0.5577, 0.1104], ["O", 0.1883, 0.0461, 0.1383], ["Nd", 0.3051, 0.6775, 0.8638], ["Nd", 0.2264, 0.2651, 0.4238], ["Nd", 0.0454, 0.2911, 0.0773], ["Nd", 0.7967, 0.7531, 0.2495], ["O", 0.8989, 0.913, 0.3421], ["O", 0.1381, 0.6542, 0.7486], ["O", 0.1921, 0.4489, 0.4609], ["O", 0.67, 0.4788, 0.9606], ["O", 0.4627, 0.8821, 0.6211], ["O", 0.967, 0.6552, 0.2912], ["N", 0.8779, 0.6317, 0.8119], ["O", 0.738, 0.5507, 0.2943], ["O", 0.1267, 0.8636, 0.285], ["O", 0.0472, 0.7267, 0.9556], ["Nd", 0.5714, 0.9722, 0.0966], ["Nd", 0.5288, 0.3697, 0.0392], ["O", 0.0871, 0.5201, 0.1005], ["O", 0.9152, 0.4011, 0.9678], ["Nd", 0.3187, 0.5909, 0.4308], ["O", 0.6896, 0.093, 0.9532], ["N", 0.9936, 0.0932, 0.7451], ["O", 0.3998, 0.9359, 0.165], ["O", 0.0852, 0.8715, 0.6076], ["Nd", 0.3127, 0.1893, 0.1569], ["Nd", 0.8596, 0.774, 0.9538], ["O", 0.4571, 0.3282, 0.8585], ["O", 0.2784, 0.9819, 0.5248], ["O", 0.5012, 0.6793, 0.8345], ["O", 0.6978, 0.4699, 0.6421], ["O", 0.2383, 0.2999, 0.012], ["O", 0.0718, 0.4051, 0.7491], ["O", 0.3542, 0.6255, 0.6336], ["N", 0.7429, 0.1171, 0.2634], ["O", 0.5208, 0.5835, 0.4588], ["O", 0.779, 0.6627, 0.076], ["Nd", 0.5009, 0.1359, 0.8667], ["Nd", 0.8146, 0.29, 0.3553], ["O", 0.5918, 0.1102, 0.6956], ["Nd", 0.5475, 0.1846, 0.2994], ["N", 0.3564, 0.1451, 0.3525], ["Nd", 0.2676, 0.3243, 0.8311], ["O", 0.9389, 0.6516, 0.5529], ["Nd", 0.2806, 0.4767, 0.1128], ["Nd", 0.2926, 0.9387, 0.9911], ["Nd", 0.0014, 0.9951, 0.196], ["Nd", 0.8087, 0.0702, 0.8011], ["N", 0.2811, 0.754, 0.043], ["O", 0.2306, 0.8657, 0.8029], ["O", 0.6006, 0.79, 0.1578], ["O", 0.3766, 0.7819, 0.3896], ["Nd", 0.6698, 0.2712, 0.6067], ["O", 0.2494, 0.6054, 0.251], ["O", 0.6744, 0.3477, 0.1687], ["Nd", 0.8052, 0.7381, 0.6652], ["Nd", 0.5952, 0.6545, 0.0057], ["O", 0.9297, 0.8425, 0.1216]]}, "structure_after_r2scan": {"lattice_angstrom": [[12.057, -0.015, -0.43], [-0.015, 11.978, 0.301], [-0.43, 0.301, 11.895]], "sites_fractional": [["O", 0.2611, 0.5019, 0.9157], ["O", 0.5174, 0.1907, 0.0745], ["O", 0.9315, 0.145, 0.0493], ["N", 0.6604, 0.3354, 0.4217], ["Nd", 0.763, 0.2168, 0.0902], ["Nd", 0.2666, 0.9671, 0.3224], ["O", 0.2027, 0.3536, 0.2426], ["Nd", 0.2013, 0.0523, 0.6917], ["Nd", 0.0159, 0.7728, 0.4091], ["O", 0.3167, 0.1302, 0.8363], ["O", 0.8481, 0.146, 0.5342], ["Nd", 0.9794, 0.231, 0.6698], ["N", 0.9512, 0.3614, 0.2489], ["O", 0.437, 0.3573, 0.1956], ["O", 0.9047, 0.3875, 0.5482], ["Nd", 0.406, 0.7353, 0.2074], ["Nd", 0.0604, 0.5307, 0.6035], ["O", 0.1508, 0.2084, 0.5937], ["Nd", 0.5763, 0.4758, 0.2763], ["Nd", 0.1102, 0.7275, 0.1221], ["N", 0.4905, 0.9496, 0.9339], ["O", 0.7146, 0.8039, 0.4529], ["Nd", 0.053, 0.8373, 0.7735], ["N", 0.6013, 0.0655, 0.4631], ["Nd", 0.531, 0.5338, 0.7283], ["Nd", 0.2655, 0.786, 0.5944], ["Nd", 0.5759, 0.8895, 0.7759], ["O", 0.8184, 0.2269, 0.7733], ["Nd", 0.0799, 0.4958, 0.303], ["O", 0.1642, 0.6592, 0.4774], ["O", 0.6526, 0.6372, 0.6196], ["Nd", 0.8459, 0.5014, 0.1412], ["Nd", 0.4402, 0.0545, 0.5453], ["Nd", 0.7939, 0.431, 0.8229], ["Nd", 0.7729, 0.9975, 0.4318], ["Nd", 0.0566, 0.5299, 0.8933], ["Nd", 0.5336, 0.7515, 0.4928], ["N", 0.7815, 0.8642, 0.7926], ["Nd", 0.7542, 0.5014, 0.5129], ["N", 0.4744, 0.5724, 0.0973], ["O", 0.1332, 0.1214, 0.2355], ["Nd", 0.3059, 0.6848, 0.8728], ["Nd", 0.1917, 0.2376, 0.4056], ["Nd", 0.0519, 0.29, 0.1064], ["Nd", 0.7616, 0.7421, 0.2691], ["O", 0.8793, 0.8913, 0.3103], ["O", 0.1574, 0.6499, 0.7327], ["O", 0.1783, 0.4286, 0.4726], ["O", 0.6414, 0.5141, 0.9032], ["O", 0.4589, 0.8707, 0.6173], ["O", 0.9656, 0.6526, 0.2501], ["N", 0.888, 0.5996, 0.781], ["O", 0.7475, 0.5554, 0.3146], ["O", 0.1128, 0.8677, 0.257], ["O", 0.0508, 0.7158, 0.9363], ["Nd", 0.5726, 0.993, 0.105], ["Nd", 0.5266, 0.3991, 0.017], ["O", 0.086, 0.5212, 0.0936], ["O", 0.9041, 0.3989, 0.9897], ["Nd", 0.316, 0.5601, 0.4361], ["O", 0.6909, 0.0875, 0.9702], ["N", 0.0345, 0.0447, 0.7739], ["O", 0.3768, 0.9979, 0.155], ["O", 0.044, 0.838, 0.587], ["Nd", 0.331, 0.1989, 0.1674], ["Nd", 0.8602, 0.7471, 0.9367], ["O", 0.451, 0.352, 0.8352], ["O", 0.2494, 0.9712, 0.5169], ["O", 0.4929, 0.7035, 0.8247], ["O", 0.6614, 0.4031, 0.6682], ["O", 0.2256, 0.2924, 0.019], ["O", 0.0786, 0.3881, 0.7597], ["O", 0.4002, 0.6294, 0.5946], ["N", 0.7542, 0.1275, 0.2651], ["O", 0.4926, 0.6087, 0.3671], ["O", 0.7649, 0.6757, 0.0803], ["Nd", 0.5092, 0.1551, 0.8714], ["Nd", 0.8418, 0.278, 0.3808], ["O", 0.5595, 0.096, 0.7051], ["Nd", 0.5666, 0.1975, 0.3209], ["N", 0.3607, 0.1576, 0.3711], ["Nd", 0.2556, 0.323, 0.8358], ["O", 0.9129, 0.6337, 0.5111], ["Nd", 0.2848, 0.4797, 0.1143], ["Nd", 0.3074, 0.9542, 0.9691], ["Nd", 0.9762, 0.9995, 0.1839], ["Nd", 0.8685, 0.0465, 0.8834], ["N", 0.2852, 0.7705, 0.042], ["O", 0.2437, 0.8662, 0.7824], ["O", 0.5903, 0.8042, 0.1723], ["O", 0.365, 0.8059, 0.3842], ["Nd", 0.6866, 0.2176, 0.6144], ["O", 0.2493, 0.6105, 0.2485], ["O", 0.6869, 0.3885, 0.1354], ["Nd", 0.8132, 0.7363, 0.641], ["Nd", 0.5846, 0.6869, 0.0028], ["O", 0.9409, 0.9001, 0.0256]]}, "run_times": ["r²SCAN and HSE06 on the channel's crystal in our DFT code (4 atoms): 11 s on 16 vCPUs (Intel Xeon).", "melt, quench and vibrations of the glass with PET-MAD, 6 runs (97 atoms): 1,545 to 2,560 s each on 4 vCPUs (AMD EPYC).", "r²SCAN relaxation of the glass in our DFT code, 6 runs (97 atoms): 160 to 1,041 s each on 16 vCPUs (AMD EPYC, Intel Xeon).", "levels of the glass in our DFT code, once with HSE06 and twice with dielectric-dependent PBE0, 6 runs (97 atoms): 299 to 508 s each on 16 vCPUs (AMD EPYC).", "melt and quench of the insulator on the channel with PET-MAD, 10 runs (273 atoms): 1,044 to 17,045 s each on 16 vCPUs (AMD EPYC, Intel Xeon).", "r²SCAN relaxation of the stack in our DFT code, 10 runs (363 atoms): 685 to 1,256 s each on 16 vCPUs (AMD EPYC, Intel Xeon)."]}